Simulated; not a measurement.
{"formula": "K2PdBr4", "space_group": "P4/mmm", "property": "large polarons", "method": {"name": "r²SCAN+rVV10, by Fröhlich's model and Feynman's solution of it, from the band masses, the Born charges and the vibrations at Γ, with the response to a field in r²SCAN", "program": "dft", "known_error": "In our tests on six simple semiconductors and halides, the electrons' coupling lay within 20% of the value that follows from measurements in five (listed by Devreese, arXiv:cond-mat/0004497) and was half of it in CuCl (whose measured phonon we took from memory), and holes, edges of d or f bands and compounds of Pb, Bi or Po weren't tested."}, "notes": ["Spin–orbit coupling is left out. Where an edge is made of the levels of Br, other than s levels, it can change that carrier's mass severalfold, and the other values change with the mass.", "Masses are in electron masses, at the polar phonons' energy from each band edge, and α is the Fröhlich coupling. The model leaves out short-range forces, which can trap a carrier whatever its α.", "The remaining notes are on the crystal's structure and ground state.", "In our tests on compounds of Rh, Ir, Pd, Pt or Au with oxygen or a halogen, the gap in r²SCAN+rVV10 was typically 30 to 50% narrower than HSE06's, which may itself be too wide."], "caution": "Some of these results are doubtful; see the notes after them.", "values": {"electron_frohlich_coupling": 3.45, "electron_polaron_binding_meV": 61, "electron_polaron_mass_m_e": 2.0, "hole_frohlich_coupling": null, "hole_polaron_binding_meV": null, "hole_polaron_mass_m_e": null, "mean_longitudinal_polar_phonon_meV": 17}, "structure": {"cell": {"a": 7.362, "c": 4.205}, "sites": [["K", "2e", 0, 0.5, 0.5], ["Pd", "1a", 0, 0, 0], ["Br", "4j", 0.2358, 0.2358, 0]], "relaxed_in": "r²SCAN+rVV10", "starting_structure": "a measured one from the Crystallography Open Database"}, "ground_state": {"method": "r²SCAN+rVV10", "program": "dft", "energy_above_hull_meV_per_atom": 0, "magnetic_order": "none"}, "notes_on_the_results": {"notes": ["ε∞ is 3.07 and ε₀ is 4.97, and 1/ε∞ − 1/ε₀, as a mean over directions, is 0.125. The longitudinal polar modes that screen most lie between 12 and 19 meV.", "Electrons, at M: the conductivity mass is 0.75, and α uses ⟨√m⟩² = 0.90. Summed over the polar modes, α is 3.45, and with a mean phonon of 17 meV the length √(ħ/2mω) is 15.8 Å. The polaron is bound by 61.4 meV, and its mass is 2.0. With the band's anisotropy, the coupling is taken to add to the polaron's mass as α = 4.20 would in a round band. By direction and band, the masses run from about 0.52 to 4.7 or more, so one mass stands for them only roughly.", "Holes, at X: the conductivity mass is 3.1, and α uses ⟨√m⟩² = 3.7. Summed over the polar modes, α is 6.85, and with a mean phonon of 17 meV the length √(ħ/2mω) is 7.9 Å. The polaron is bound by 131 meV, and its mass is 110. With the band's anisotropy, the coupling is taken to add to the polaron's mass as α = 8.15 would in a round band. By direction and band, the masses run from about 1.7 to 11 or more, so one mass stands for them only roughly. The polaron's binding and mass are unsure, since so strongly coupled a carrier may well trap itself and hop, which a large polaron's model doesn't describe. None of these numbers for the holes counts as a value, since in r²SCAN+rVV10 another valley at M, or a flat stretch of the band, lies within 0.05 eV of their edge, and the model leaves that out.", "With so narrow a calculated gap, ε∞ and a light band's mass can be far off, and the polarons' values with them."]}, "run_times": {"this_property": ["r²SCAN+rVV10 finite-difference Γ-point phonons with their ground state (7 atoms, 90 k-points): 21 s on 16 vCPUs (AMD EPYC).", "r²SCAN DFPT permittivity and Born charges with their ground state (7 atoms, 90 k-points, further k-points of its own for the field's response): 12 s on 16 vCPUs (AMD EPYC).", "r²SCAN+rVV10 single point with band energies, 5 runs (7 atoms, 54 k-points): from 6 s (bands at 13 k-points) to 11 s (bands at 56 k-points) on 4 vCPUs (AMD EPYC), summing to 41 s.", "Together these used 12 vCPU-minutes."]}}